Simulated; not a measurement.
{"material": "amorphous B₀.₉Ti₀.₁O₁.₅₅ on GaN", "family": "amorphous insulators on GaN and silicon carbide", "design": {"channel": "GaN", "host": "B", "guest": "Ti", "share": 0.1, "nitrogen": 0}, "what": "one periodic stack of amorphous B₀.₉Ti₀.₁O₁.₅₅ and GaN(0001), with two interfaces", "formula": "Ga120Ti5B46H18N120O88", "method": "Quenched from the melt with the learned potential PET-MAD, and partly relaxed in r²SCAN with the channel's inner planes held. The barriers use this stack's line-up, HSE06 edges for the channel, and dielectric-dependent PBE0 edges for the vibrating glass. The channel is two mirrored halves, whose backs are capped with hydrogen and face each other across a gap.", "check_against_measurements": {"summary": "Barriers for holes were compared with 18 photoemission values from three groups, mostly of simple oxides on GaN. A change of insulator within one group's values was 0.63 eV off, against 1.03 eV for predicting no change, but among the metal oxides alone it was hardly better than predicting no change. Barriers for electrons failed the same check (1.6 eV off, no better than no change), and oxynitrides, the interface's own dipole and the other properties are unchecked.", "properties": {"barrier for holes": {"bar": "missed, with an error in a change of 0.63 eV, where 0.5 was allowed and predicting no change gives 1.03", "least_change_taken_as_resolved": "0.65 eV"}}, "failed": {"barrier for electrons": "an error in a change of 1.63 eV, against a bar of 0.50 and 1.60 for predicting no change"}}, "caveats": ["The hybrid's gaps of these glasses can miss those of real films by about 2 eV either way. Silica's is 9.9 eV against a measured 8.9 (Afanas'ev and Stesmans, 2000), and MgO's barriers on GaN are 2.3 eV for holes and 0.1 for electrons, against a measured 1.2 and 2.8 (Supardan and colleagues, 2019)."], "caution": "Some of these results are doubtful; see the notes after them.", "quench_ps": 14.1, "barriers_ev": {"electrons": 2.887, "holes": 2.63}, "r2scan_gap_at_one_k_point_ev": 2.407, "largest_force_left_ev_angstrom": 0.094, "structure_from_learned_potential": {"lattice_angstrom": [[9.567, 5.524, 0.0], [-9.567, 5.524, 0.0], [0.0, 0.0, 47.176]], "sites_fractional": [["Ga", 0.9969, 0.4929, 0.5921], ["Ga", 0.1668, 0.8365, 0.5957], ["Ga", 0.9906, 0.9975, 0.5943], ["Ga", 0.169, 0.3351, 0.5939], ["Ga", 0.332, 0.6681, 0.5965], ["Ga", 0.327, 0.171, 0.5943], ["Ga", 0.4994, 0.5002, 0.5948], ["Ga", 0.6647, 0.8242, 0.5957], ["Ga", 0.4989, 0.9999, 0.5919], ["Ga", 0.6588, 0.3216, 0.5946], ["Ga", 0.8284, 0.6559, 0.595], ["Ga", 0.8323, 0.1572, 0.5938], ["N", 0.1659, 0.6678, 0.5827], ["N", 0.3301, 0.0026, 0.5813], ["N", 0.1579, 0.1636, 0.58], ["N", 0.3346, 0.5051, 0.581], ["N", 0.4975, 0.8305, 0.5822], ["N", 0.498, 0.3322, 0.5812], ["N", 0.6689, 0.6623, 0.5803], ["N", 0.8241, 0.9888, 0.5794], ["N", 0.667, 0.1615, 0.5802], ["N", 0.8269, 0.4895, 0.5806], ["N", 0.9977, 0.829, 0.5832], ["N", 0.9967, 0.3278, 0.5802], ["Ga", 0.1675, 0.6674, 0.5401], ["Ga", 0.3325, 0.0008, 0.5396], ["Ga", 0.1651, 0.1663, 0.5393], ["Ga", 0.3339, 0.5011, 0.5398], ["Ga", 0.5004, 0.8322, 0.5401], ["Ga", 0.5001, 0.3338, 0.5399], ["Ga", 0.6672, 0.6664, 0.5397], ["Ga", 0.8319, 0.9982, 0.5392], ["Ga", 0.6677, 0.1667, 0.5392], ["Ga", 0.8317, 0.4985, 0.5395], ["Ga", 0.9994, 0.8327, 0.5405], ["Ga", 0.9994, 0.3319, 0.5393], ["N", 0.0, 0.5, 0.5261], ["N", 0.1667, 0.8333, 0.5261], ["N", 0.0, 0.0, 0.5261], ["N", 0.1667, 0.3333, 0.5261], ["N", 0.3333, 0.6667, 0.5261], ["N", 0.3333, 0.1667, 0.5261], ["N", 0.5, 0.5, 0.5261], ["N", 0.6667, 0.8333, 0.5261], ["N", 0.5, 0.0, 0.5261], ["N", 0.6667, 0.3333, 0.5261], ["N", 0.8333, 0.6667, 0.5261], ["N", 0.8333, 0.1667, 0.5261], ["Ga", 0.0, 0.5, 0.4846], ["Ga", 0.1667, 0.8333, 0.4846], ["Ga", 0.0, 0.0, 0.4846], ["Ga", 0.1667, 0.3333, 0.4846], ["Ga", 0.3333, 0.6667, 0.4846], ["Ga", 0.3333, 0.1667, 0.4846], ["Ga", 0.5, 0.5, 0.4846], ["Ga", 0.6667, 0.8333, 0.4846], ["Ga", 0.5, 0.0, 0.4846], ["Ga", 0.6667, 0.3333, 0.4846], ["Ga", 0.8333, 0.6667, 0.4846], ["Ga", 0.8333, 0.1667, 0.4846], ["N", 0.1667, 0.6667, 0.4711], ["N", 0.3333, 1.0, 0.4711], ["N", 0.1667, 0.1667, 0.4711], ["N", 0.3333, 0.5, 0.4711], ["N", 0.5, 0.8333, 0.4711], ["N", 0.5, 0.3333, 0.4711], ["N", 0.6667, 0.6667, 0.4711], ["N", 0.8333, 1.0, 0.4711], ["N", 0.6667, 0.1667, 0.4711], ["N", 0.8333, 0.5, 0.4711], ["N", 0.0, 0.8333, 0.4711], ["N", 1.0, 0.3333, 0.4711], ["Ga", 0.1667, 0.6667, 0.4296], ["Ga", 0.3333, 1.0, 0.4296], ["Ga", 0.1667, 0.1667, 0.4296], ["Ga", 0.3333, 0.5, 0.4296], ["Ga", 0.5, 0.8333, 0.4296], ["Ga", 0.5, 0.3333, 0.4296], ["Ga", 0.6667, 0.6667, 0.4296], ["Ga", 0.8333, 1.0, 0.4296], ["Ga", 0.6667, 0.1667, 0.4296], ["Ga", 0.8333, 0.5, 0.4296], ["Ga", 0.0, 0.8333, 0.4296], ["Ga", 1.0, 0.3333, 0.4296], ["N", 0.0, 0.5, 0.416], ["N", 0.1667, 0.8333, 0.416], ["N", 0.0, 0.0, 0.416], ["N", 0.1667, 0.3333, 0.416], ["N", 0.3333, 0.6667, 0.416], ["N", 0.3333, 0.1667, 0.416], ["N", 0.5, 0.5, 0.416], ["N", 0.6667, 0.8333, 0.416], ["N", 0.5, 0.0, 0.416], ["N", 0.6667, 0.3333, 0.416], ["N", 0.8333, 0.6667, 0.416], ["N", 0.8333, 0.1667, 0.416], ["Ga", 0.0, 0.5, 0.3745], ["Ga", 0.1667, 0.8333, 0.3745], ["Ga", 0.0, 0.0, 0.3745], ["Ga", 0.1667, 0.3333, 0.3745], ["Ga", 0.3333, 0.6667, 0.3745], ["Ga", 0.3333, 0.1667, 0.3745], ["Ga", 0.5, 0.5, 0.3745], ["Ga", 0.6667, 0.8333, 0.3745], ["Ga", 0.5, 0.0, 0.3745], ["Ga", 0.6667, 0.3333, 0.3745], ["Ga", 0.8333, 0.6667, 0.3745], ["Ga", 0.8333, 0.1667, 0.3745], ["N", 0.1667, 0.6667, 0.361], ["N", 0.3333, 1.0, 0.361], ["N", 0.1667, 0.1667, 0.361], ["N", 0.3333, 0.5, 0.361], ["N", 0.5, 0.8333, 0.361], ["N", 0.5, 0.3333, 0.361], ["N", 0.6667, 0.6667, 0.361], ["N", 0.8333, 1.0, 0.361], ["N", 0.6667, 0.1667, 0.361], ["N", 0.8333, 0.5, 0.361], ["N", 0.0, 0.8333, 0.361], ["N", 1.0, 0.3333, 0.361], ["H", 0.3333, 1.0, 0.3393], ["H", 0.1667, 0.1667, 0.3393], ["H", 0.3333, 0.5, 0.3393], ["H", 0.5, 0.8333, 0.3393], ["H", 0.6667, 0.6667, 0.3393], ["H", 0.6667, 0.1667, 0.3393], ["H", 0.8333, 0.5, 0.3393], ["H", 0.0, 0.8333, 0.3393], ["H", 1.0, 0.3333, 0.3393], ["Ga", 0.0027, 0.505, 0.0002], ["Ga", 0.1595, 0.8391, 0.0018], ["Ga", 0.0079, 0.9977, 0.0006], ["Ga", 0.1688, 0.3438, 0.9995], ["Ga", 0.3324, 0.6663, 0.9989], ["Ga", 0.3339, 0.169, 0.0011], ["Ga", 0.4945, 0.4971, 0.0036], ["Ga", 0.6683, 0.8313, 0.9987], ["Ga", 0.5012, 0.0069, 0.9995], ["Ga", 0.6704, 0.336, 0.0009], ["Ga", 0.8212, 0.6595, 0.0005], ["Ga", 0.8375, 0.1714, 0.0001], ["N", 0.1691, 0.6751, 0.0131], ["N", 0.332, 0.0016, 0.0141], ["N", 0.1678, 0.1727, 0.0122], ["N", 0.3317, 0.5035, 0.0155], ["N", 0.5019, 0.838, 0.011], ["N", 0.5017, 0.3317, 0.0151], ["N", 0.6599, 0.665, 0.0151], ["N", 0.8381, 0.0011, 0.0117], ["N", 0.6694, 0.1683, 0.014], ["N", 0.8327, 0.5003, 0.0138], ["N", 0.986, 0.8234, 0.0154], ["N", 0.0017, 0.3388, 0.014], ["Ga", 0.1674, 0.6677, 0.0547], ["Ga", 0.3338, 0.0003, 0.0553], ["Ga", 0.1671, 0.1683, 0.0547], ["Ga", 0.3327, 0.5005, 0.0557], ["Ga", 0.5002, 0.8337, 0.0538], ["Ga", 0.5007, 0.333, 0.0558], ["Ga", 0.6663, 0.667, 0.0556], ["Ga", 0.8337, 0.9999, 0.0542], ["Ga", 0.6672, 0.167, 0.055], ["Ga", 0.8333, 0.5001, 0.0551], ["Ga", 0.9977, 0.8315, 0.0559], ["Ga", 0.0004, 0.3342, 0.055], ["N", 0.0, 0.5, 0.0686], ["N", 0.1667, 0.8333, 0.0686], ["N", 0.0, 0.0, 0.0686], ["N", 0.1667, 0.3333, 0.0686], ["N", 0.3333, 0.6667, 0.0686], ["N", 0.3333, 0.1667, 0.0686], ["N", 0.5, 0.5, 0.0686], ["N", 0.6667, 0.8333, 0.0686], ["N", 0.5, 0.0, 0.0686], ["N", 0.6667, 0.3333, 0.0686], ["N", 0.8333, 0.6667, 0.0686], ["N", 0.8333, 0.1667, 0.0686], ["Ga", 0.0, 0.5, 0.1101], ["Ga", 0.1667, 0.8333, 0.1101], ["Ga", 0.0, 0.0, 0.1101], ["Ga", 0.1667, 0.3333, 0.1101], ["Ga", 0.3333, 0.6667, 0.1101], ["Ga", 0.3333, 0.1667, 0.1101], ["Ga", 0.5, 0.5, 0.1101], ["Ga", 0.6667, 0.8333, 0.1101], ["Ga", 0.5, 0.0, 0.1101], ["Ga", 0.6667, 0.3333, 0.1101], ["Ga", 0.8333, 0.6667, 0.1101], ["Ga", 0.8333, 0.1667, 0.1101], ["N", 0.1667, 0.6667, 0.1237], ["N", 0.3333, 1.0, 0.1237], ["N", 0.1667, 0.1667, 0.1237], ["N", 0.3333, 0.5, 0.1237], ["N", 0.5, 0.8333, 0.1237], ["N", 0.5, 0.3333, 0.1237], ["N", 0.6667, 0.6667, 0.1237], ["N", 0.8333, 1.0, 0.1237], ["N", 0.6667, 0.1667, 0.1237], ["N", 0.8333, 0.5, 0.1237], ["N", 0.0, 0.8333, 0.1237], ["N", 1.0, 0.3333, 0.1237], ["Ga", 0.1667, 0.6667, 0.1652], ["Ga", 0.3333, 1.0, 0.1652], ["Ga", 0.1667, 0.1667, 0.1652], ["Ga", 0.3333, 0.5, 0.1652], ["Ga", 0.5, 0.8333, 0.1652], ["Ga", 0.5, 0.3333, 0.1652], ["Ga", 0.6667, 0.6667, 0.1652], ["Ga", 0.8333, 1.0, 0.1652], ["Ga", 0.6667, 0.1667, 0.1652], ["Ga", 0.8333, 0.5, 0.1652], ["Ga", 0.0, 0.8333, 0.1652], ["Ga", 1.0, 0.3333, 0.1652], ["N", 0.0, 0.5, 0.1787], ["N", 0.1667, 0.8333, 0.1787], ["N", 0.0, 0.0, 0.1787], ["N", 0.1667, 0.3333, 0.1787], ["N", 0.3333, 0.6667, 0.1787], ["N", 0.3333, 0.1667, 0.1787], ["N", 0.5, 0.5, 0.1787], ["N", 0.6667, 0.8333, 0.1787], ["N", 0.5, 0.0, 0.1787], ["N", 0.6667, 0.3333, 0.1787], ["N", 0.8333, 0.6667, 0.1787], ["N", 0.8333, 0.1667, 0.1787], ["Ga", 0.0, 0.5, 0.2202], ["Ga", 0.1667, 0.8333, 0.2202], ["Ga", 0.0, 0.0, 0.2202], ["Ga", 0.1667, 0.3333, 0.2202], ["Ga", 0.3333, 0.6667, 0.2202], ["Ga", 0.3333, 0.1667, 0.2202], ["Ga", 0.5, 0.5, 0.2202], ["Ga", 0.6667, 0.8333, 0.2202], ["Ga", 0.5, 0.0, 0.2202], ["Ga", 0.6667, 0.3333, 0.2202], ["Ga", 0.8333, 0.6667, 0.2202], ["Ga", 0.8333, 0.1667, 0.2202], ["N", 0.1667, 0.6667, 0.2338], ["N", 0.3333, 1.0, 0.2338], ["N", 0.1667, 0.1667, 0.2338], ["N", 0.3333, 0.5, 0.2338], ["N", 0.5, 0.8333, 0.2338], ["N", 0.5, 0.3333, 0.2338], ["N", 0.6667, 0.6667, 0.2338], ["N", 0.8333, 1.0, 0.2338], ["N", 0.6667, 0.1667, 0.2338], ["N", 0.8333, 0.5, 0.2338], ["N", 0.0, 0.8333, 0.2338], ["N", 1.0, 0.3333, 0.2338], ["H", 0.3333, 1.0, 0.2554], ["H", 0.1667, 0.1667, 0.2554], ["H", 0.3333, 0.5, 0.2554], ["H", 0.5, 0.8333, 0.2554], ["H", 0.6667, 0.6667, 0.2554], ["H", 0.6667, 0.1667, 0.2554], ["H", 0.8333, 0.5, 0.2554], ["H", 0.0, 0.8333, 0.2554], ["H", 1.0, 0.3333, 0.2554], ["O", 0.8768, 0.8582, 0.7024], ["B", 0.3852, 0.5964, 0.9025], ["O", 0.0277, 0.8624, 0.8135], ["O", 0.4969, 0.0685, 0.9629], ["O", 0.9438, 0.1722, 0.9201], ["B", 0.9967, 0.0869, 0.9221], ["B", 0.9163, 0.2973, 0.7265], ["O", 0.2128, 0.8774, 0.637], ["B", 0.9367, 0.8386, 0.7918], ["O", 0.5494, 0.1351, 0.6755], ["O", 0.828, 0.2208, 0.8658], ["B", 0.4922, 0.2539, 0.8348], ["Ti", 0.7275, 0.3076, 0.8671], ["B", 0.6439, 0.8665, 0.7356], ["O", 0.0171, 0.3585, 0.6667], ["O", 0.3064, 0.8782, 0.8987], ["O", 0.8238, 0.4899, 0.8549], ["B", 0.274, 0.647, 0.6622], ["B", 0.2513, 0.1954, 0.753], ["B", 0.8759, 0.0385, 0.6445], ["O", 0.4748, 0.5611, 0.8882], ["B", 0.0894, 0.9447, 0.7489], ["B", 0.8816, 0.5417, 0.6441], ["O", 0.3596, 0.3007, 0.7675], ["O", 0.7646, 0.6345, 0.9626], ["O", 0.373, 0.8283, 0.8557], ["O", 0.5804, 0.2093, 0.8433], ["O", 0.8765, 0.726, 0.8511], ["O", 0.6821, 0.8931, 0.7082], ["O", 0.4314, 0.4718, 0.7009], ["O", 0.1948, 0.0609, 0.7619], ["B", 0.8013, 0.9186, 0.6936], ["O", 0.7993, 0.794, 0.7975], ["O", 0.9782, 0.8512, 0.7643], ["Ti", 0.7478, 0.3918, 0.7004], ["O", 0.002, 0.5541, 0.9636], ["O", 0.9926, 0.2323, 0.7234], ["O", 0.7192, 0.9831, 0.8537], ["O", 0.4828, 0.0052, 0.7181], ["B", 0.5962, 0.6546, 0.6455], ["B", 0.3582, 0.8084, 0.8844], ["B", 0.1112, 0.3321, 0.6528], ["B", 0.1361, 0.3003, 0.7217], ["O", 0.3948, 0.2154, 0.9603], ["O", 0.1302, 0.9521, 0.9736], ["O", 0.511, 0.8355, 0.7435], ["O", 0.0893, 0.8803, 0.9252], ["B", 0.0047, 0.8719, 0.6994], ["O", 0.8868, 0.4923, 0.6718], ["O", 0.6868, 0.7869, 0.8801], ["B", 0.8377, 0.1065, 0.8591], ["B", 0.0731, 0.1621, 0.8751], ["O", 0.5654, 0.6826, 0.7816], ["O", 0.4601, 0.4621, 0.9657], ["B", 0.6495, 0.8422, 0.8585], ["O", 0.6517, 0.7845, 0.6335], ["O", 0.6143, 0.4324, 0.6912], ["O", 0.1464, 0.2377, 0.6638], ["O", 0.9624, 0.9959, 0.6323], ["B", 0.6292, 0.6523, 0.8914], ["O", 0.1709, 0.4069, 0.6289], ["O", 0.6698, 0.3253, 0.9017], ["O", 0.3646, 0.8962, 0.6758], ["B", 0.3299, 0.5042, 0.6963], ["O", 0.2113, 0.063, 0.6654], ["O", 0.1748, 0.3754, 0.9614], ["B", 0.4765, 0.5587, 0.7939], ["B", 0.4412, 0.3563, 0.9496], ["O", 0.4793, 0.3747, 0.9219], ["O", 0.141, 0.6078, 0.6688], ["O", 0.393, 0.7209, 0.8981], ["O", 0.7948, 0.2609, 0.7122], ["B", 0.4319, 0.3244, 0.792], ["O", 0.0072, 0.0251, 0.9469], ["O", 0.6417, 0.3236, 0.9599], ["B", 0.9544, 0.5227, 0.7415], ["O", 0.0516, 0.0666, 0.8975], ["O", 0.1126, 0.8952, 0.8599], ["O", 0.6256, 0.642, 0.6736], ["O", 0.9707, 0.4093, 0.7451], ["O", 0.4722, 0.0055, 0.6322], ["O", 0.4361, 0.2241, 0.8081], ["O", 0.8852, 0.552, 0.9222], ["B", 0.2197, 0.1784, 0.6519], ["O", 0.3566, 0.7478, 0.8101], ["O", 0.2064, 0.4346, 0.7106], ["Ti", 0.3747, 0.3225, 0.8856], ["B", 0.2603, 0.5025, 0.9488], ["B", 0.8014, 0.5963, 0.8617], ["B", 0.7008, 0.7817, 0.7783], ["B", 0.4276, 0.8845, 0.7343], ["O", 0.7345, 0.8702, 0.7558], ["O", 0.3162, 0.6303, 0.9612], ["O", 0.8437, 0.2, 0.9625], ["O", 0.3367, 0.7429, 0.6379], ["O", 0.1987, 0.2796, 0.8733], ["O", 0.2005, 0.2292, 0.7299], ["O", 0.5137, 0.4614, 0.8], ["B", 0.0205, 0.4831, 0.6614], ["B", 0.3489, 0.8811, 0.6462], ["O", 0.9476, 0.3798, 0.9274], ["O", 0.302, 0.2311, 0.6289], ["O", 0.4622, 0.3325, 0.8533], ["O", 0.8196, 0.6061, 0.6334], ["O", 0.6261, 0.2598, 0.6323], ["B", 0.0781, 0.9488, 0.9472], ["B", 0.5538, 0.1401, 0.6463], ["O", 0.2285, 0.6188, 0.7704], ["O", 0.5094, 0.5315, 0.6322], ["O", 0.667, 0.6513, 0.9221], ["O", 0.6945, 0.5674, 0.8815], ["B", 0.5575, 0.5175, 0.6876], ["B", 0.3134, 0.636, 0.7926], ["B", 0.5169, 0.1957, 0.9588], ["O", 0.0446, 0.8296, 0.6747], ["O", 0.059, 0.6532, 0.7471], ["B", 0.9143, 0.2522, 0.9385], ["O", 0.5383, 0.7629, 0.8406], ["O", 0.3543, 0.6062, 0.6761], ["O", 0.0996, 0.9231, 0.7207], ["B", 0.0051, 0.8263, 0.8414], ["O", 0.8357, 0.0092, 0.6721], ["O", 0.8313, 0.1199, 0.6312], ["B", 0.9484, 0.4938, 0.9386], ["B", 0.1958, 0.6975, 0.7536], ["B", 0.4657, 0.0111, 0.69], ["O", 0.3228, 0.1432, 0.8942], ["Ti", 0.1986, 0.9576, 0.8936], ["B", 0.7034, 0.7039, 0.9496], ["O", 0.2911, 0.4955, 0.9202], ["B", 0.4257, 0.7792, 0.8355], ["Ti", 0.7013, 0.4811, 0.9215], ["O", 0.6835, 0.804, 0.9607], ["O", 0.9736, 0.5054, 0.6311], ["B", 0.1531, 0.9252, 0.6594], ["O", 0.9683, 0.1222, 0.856], ["O", 0.2902, 0.821, 0.7413], ["O", 0.343, 0.5313, 0.7984], ["O", 0.8334, 0.5074, 0.7295]]}, "structure_after_r2scan": {"lattice_angstrom": [[9.567, 5.524, 0.0], [-9.567, 5.524, 0.0], [0.0, 0.0, 47.176]], "sites_fractional": [["Ga", 0.9992, 0.4955, 0.5925], ["Ga", 0.1695, 0.8398, 0.5959], ["Ga", 0.9935, 0.0004, 0.5943], ["Ga", 0.1711, 0.3379, 0.5942], ["Ga", 0.3345, 0.671, 0.5961], ["Ga", 0.3291, 0.1741, 0.5945], ["Ga", 0.5023, 0.5033, 0.5957], ["Ga", 0.667, 0.827, 0.5955], ["Ga", 0.5015, 0.0032, 0.5921], ["Ga", 0.6615, 0.3251, 0.5941], ["Ga", 0.8315, 0.6594, 0.5951], ["Ga", 0.8348, 0.1598, 0.5941], ["N", 0.1679, 0.6706, 0.5828], ["N", 0.3324, 0.0053, 0.5813], ["N", 0.1604, 0.1667, 0.5801], ["N", 0.3376, 0.5075, 0.5813], ["N", 0.4999, 0.8337, 0.5821], ["N", 0.4997, 0.3353, 0.5813], ["N", 0.671, 0.6644, 0.5804], ["N", 0.8266, 0.9915, 0.5795], ["N", 0.6697, 0.1639, 0.5802], ["N", 0.8299, 0.4928, 0.5807], ["N", 0.0003, 0.832, 0.5831], ["N", 0.999, 0.3307, 0.5804], ["Ga", 0.1676, 0.6677, 0.5401], ["Ga", 0.3327, 0.0012, 0.5397], ["Ga", 0.1654, 0.1668, 0.5394], ["Ga", 0.3344, 0.5013, 0.54], ["Ga", 0.5006, 0.8328, 0.5401], ["Ga", 0.5001, 0.3343, 0.54], ["Ga", 0.6674, 0.6664, 0.5399], ["Ga", 0.8321, 0.9985, 0.5393], ["Ga", 0.6681, 0.1669, 0.5393], ["Ga", 0.8321, 0.499, 0.5396], ["Ga", 0.9997, 0.8331, 0.5405], ["Ga", 0.9996, 0.3322, 0.5395], ["N", 0.0, 0.5, 0.5261], ["N", 0.1667, 0.8333, 0.5261], ["N", 0.0, 0.0, 0.5261], ["N", 0.1667, 0.3333, 0.5261], ["N", 0.3333, 0.6667, 0.5261], ["N", 0.3333, 0.1667, 0.5261], ["N", 0.5, 0.5, 0.5261], ["N", 0.6667, 0.8333, 0.5261], ["N", 0.5, 0.0, 0.5261], ["N", 0.6667, 0.3333, 0.5261], ["N", 0.8333, 0.6667, 0.5261], ["N", 0.8333, 0.1667, 0.5261], ["Ga", 0.0, 0.5, 0.4846], ["Ga", 0.1667, 0.8333, 0.4846], ["Ga", 0.0, 0.0, 0.4846], ["Ga", 0.1667, 0.3333, 0.4846], ["Ga", 0.3333, 0.6667, 0.4846], ["Ga", 0.3333, 0.1667, 0.4846], ["Ga", 0.5, 0.5, 0.4846], ["Ga", 0.6667, 0.8333, 0.4846], ["Ga", 0.5, 0.0, 0.4846], ["Ga", 0.6667, 0.3333, 0.4846], ["Ga", 0.8333, 0.6667, 0.4846], ["Ga", 0.8333, 0.1667, 0.4846], ["N", 0.1667, 0.6667, 0.4711], ["N", 0.3333, 1.0, 0.4711], ["N", 0.1667, 0.1667, 0.4711], ["N", 0.3333, 0.5, 0.4711], ["N", 0.5, 0.8333, 0.4711], ["N", 0.5, 0.3333, 0.4711], ["N", 0.6667, 0.6667, 0.4711], ["N", 0.8333, 1.0, 0.4711], ["N", 0.6667, 0.1667, 0.4711], ["N", 0.8333, 0.5, 0.4711], ["N", 0.0, 0.8333, 0.4711], ["N", 1.0, 0.3333, 0.4711], ["Ga", 0.1667, 0.6667, 0.4296], ["Ga", 0.3333, 1.0, 0.4296], ["Ga", 0.1667, 0.1667, 0.4296], ["Ga", 0.3333, 0.5, 0.4296], ["Ga", 0.5, 0.8333, 0.4296], ["Ga", 0.5, 0.3333, 0.4296], ["Ga", 0.6667, 0.6667, 0.4296], ["Ga", 0.8333, 1.0, 0.4296], ["Ga", 0.6667, 0.1667, 0.4296], ["Ga", 0.8333, 0.5, 0.4296], ["Ga", 0.0, 0.8333, 0.4296], ["Ga", 1.0, 0.3333, 0.4296], ["N", 0.0, 0.5, 0.416], ["N", 0.1667, 0.8333, 0.416], ["N", 0.0, 0.0, 0.416], ["N", 0.1667, 0.3333, 0.416], ["N", 0.3333, 0.6667, 0.416], ["N", 0.3333, 0.1667, 0.416], ["N", 0.5, 0.5, 0.416], ["N", 0.6667, 0.8333, 0.416], ["N", 0.5, 0.0, 0.416], ["N", 0.6667, 0.3333, 0.416], ["N", 0.8333, 0.6667, 0.416], ["N", 0.8333, 0.1667, 0.416], ["Ga", 0.0, 0.5, 0.3745], ["Ga", 0.1667, 0.8333, 0.3745], ["Ga", 0.0, 0.0, 0.3745], ["Ga", 0.1667, 0.3333, 0.3745], ["Ga", 0.3333, 0.6667, 0.3745], ["Ga", 0.3333, 0.1667, 0.3745], ["Ga", 0.5, 0.5, 0.3745], ["Ga", 0.6667, 0.8333, 0.3745], ["Ga", 0.5, 0.0, 0.3745], ["Ga", 0.6667, 0.3333, 0.3745], ["Ga", 0.8333, 0.6667, 0.3745], ["Ga", 0.8333, 0.1667, 0.3745], ["N", 0.1667, 0.6667, 0.361], ["N", 0.3333, 1.0, 0.361], ["N", 0.1667, 0.1667, 0.361], ["N", 0.3333, 0.5, 0.361], ["N", 0.5, 0.8333, 0.361], ["N", 0.5, 0.3333, 0.361], ["N", 0.6667, 0.6667, 0.361], ["N", 0.8333, 1.0, 0.361], ["N", 0.6667, 0.1667, 0.361], ["N", 0.8333, 0.5, 0.361], ["N", 0.0, 0.8333, 0.361], ["N", 1.0, 0.3333, 0.361], ["H", 0.3333, 1.0, 0.3393], ["H", 0.1667, 0.1667, 0.3393], ["H", 0.3333, 0.5, 0.3393], ["H", 0.5, 0.8333, 0.3393], ["H", 0.6667, 0.6667, 0.3393], ["H", 0.6667, 0.1667, 0.3393], ["H", 0.8333, 0.5, 0.3393], ["H", 0.0, 0.8333, 0.3393], ["H", 1.0, 0.3333, 0.3393], ["Ga", 0.0035, 0.5039, 0.0005], ["Ga", 0.1613, 0.8398, 0.0019], ["Ga", 0.0086, 0.9949, 0.0009], ["Ga", 0.1691, 0.341, 0.9991], ["Ga", 0.333, 0.6639, 0.9985], ["Ga", 0.3352, 0.1682, 0.0007], ["Ga", 0.4962, 0.4964, 0.0029], ["Ga", 0.6698, 0.83, 0.998], ["Ga", 0.5026, 0.0054, 0.9993], ["Ga", 0.6719, 0.3356, 0.0005], ["Ga", 0.8249, 0.6621, 0.0012], ["Ga", 0.839, 0.1687, 0.9994], ["N", 0.1705, 0.6746, 0.0127], ["N", 0.3341, 0.0019, 0.014], ["N", 0.1691, 0.1711, 0.0123], ["N", 0.3328, 0.5012, 0.0152], ["N", 0.5028, 0.8363, 0.0107], ["N", 0.5032, 0.3309, 0.0147], ["N", 0.6608, 0.664, 0.015], ["N", 0.8389, 0.9986, 0.0118], ["N", 0.6719, 0.1682, 0.0134], ["N", 0.8339, 0.5, 0.0136], ["N", 0.9897, 0.8237, 0.0162], ["N", 0.0023, 0.3365, 0.0137], ["Ga", 0.1677, 0.6679, 0.0546], ["Ga", 0.334, 0.0005, 0.0552], ["Ga", 0.1673, 0.1682, 0.0546], ["Ga", 0.3329, 0.5002, 0.0555], ["Ga", 0.5005, 0.8335, 0.0536], ["Ga", 0.5008, 0.3331, 0.0555], ["Ga", 0.666, 0.6668, 0.0555], ["Ga", 0.8337, 0.9994, 0.0541], ["Ga", 0.6676, 0.167, 0.0547], ["Ga", 0.8332, 0.5, 0.055], ["Ga", 0.9982, 0.8317, 0.0564], ["Ga", 0.0004, 0.3336, 0.0548], ["N", 0.0, 0.5, 0.0686], ["N", 0.1667, 0.8333, 0.0686], ["N", 0.0, 0.0, 0.0686], ["N", 0.1667, 0.3333, 0.0686], ["N", 0.3333, 0.6667, 0.0686], ["N", 0.3333, 0.1667, 0.0686], ["N", 0.5, 0.5, 0.0686], ["N", 0.6667, 0.8333, 0.0686], ["N", 0.5, 0.0, 0.0686], ["N", 0.6667, 0.3333, 0.0686], ["N", 0.8333, 0.6667, 0.0686], ["N", 0.8333, 0.1667, 0.0686], ["Ga", 0.0, 0.5, 0.1101], ["Ga", 0.1667, 0.8333, 0.1101], ["Ga", 0.0, 0.0, 0.1101], ["Ga", 0.1667, 0.3333, 0.1101], ["Ga", 0.3333, 0.6667, 0.1101], ["Ga", 0.3333, 0.1667, 0.1101], ["Ga", 0.5, 0.5, 0.1101], ["Ga", 0.6667, 0.8333, 0.1101], ["Ga", 0.5, 0.0, 0.1101], ["Ga", 0.6667, 0.3333, 0.1101], ["Ga", 0.8333, 0.6667, 0.1101], ["Ga", 0.8333, 0.1667, 0.1101], ["N", 0.1667, 0.6667, 0.1237], ["N", 0.3333, 1.0, 0.1237], ["N", 0.1667, 0.1667, 0.1237], ["N", 0.3333, 0.5, 0.1237], ["N", 0.5, 0.8333, 0.1237], ["N", 0.5, 0.3333, 0.1237], ["N", 0.6667, 0.6667, 0.1237], ["N", 0.8333, 1.0, 0.1237], ["N", 0.6667, 0.1667, 0.1237], ["N", 0.8333, 0.5, 0.1237], ["N", 0.0, 0.8333, 0.1237], ["N", 1.0, 0.3333, 0.1237], ["Ga", 0.1667, 0.6667, 0.1652], ["Ga", 0.3333, 1.0, 0.1652], ["Ga", 0.1667, 0.1667, 0.1652], ["Ga", 0.3333, 0.5, 0.1652], ["Ga", 0.5, 0.8333, 0.1652], ["Ga", 0.5, 0.3333, 0.1652], ["Ga", 0.6667, 0.6667, 0.1652], ["Ga", 0.8333, 1.0, 0.1652], ["Ga", 0.6667, 0.1667, 0.1652], ["Ga", 0.8333, 0.5, 0.1652], ["Ga", 0.0, 0.8333, 0.1652], ["Ga", 1.0, 0.3333, 0.1652], ["N", 0.0, 0.5, 0.1787], ["N", 0.1667, 0.8333, 0.1787], ["N", 0.0, 0.0, 0.1787], ["N", 0.1667, 0.3333, 0.1787], ["N", 0.3333, 0.6667, 0.1787], ["N", 0.3333, 0.1667, 0.1787], ["N", 0.5, 0.5, 0.1787], ["N", 0.6667, 0.8333, 0.1787], ["N", 0.5, 0.0, 0.1787], ["N", 0.6667, 0.3333, 0.1787], ["N", 0.8333, 0.6667, 0.1787], ["N", 0.8333, 0.1667, 0.1787], ["Ga", 0.0, 0.5, 0.2202], ["Ga", 0.1667, 0.8333, 0.2202], ["Ga", 0.0, 0.0, 0.2202], ["Ga", 0.1667, 0.3333, 0.2202], ["Ga", 0.3333, 0.6667, 0.2202], ["Ga", 0.3333, 0.1667, 0.2202], ["Ga", 0.5, 0.5, 0.2202], ["Ga", 0.6667, 0.8333, 0.2202], ["Ga", 0.5, 0.0, 0.2202], ["Ga", 0.6667, 0.3333, 0.2202], ["Ga", 0.8333, 0.6667, 0.2202], ["Ga", 0.8333, 0.1667, 0.2202], ["N", 0.1667, 0.6667, 0.2338], ["N", 0.3333, 1.0, 0.2338], ["N", 0.1667, 0.1667, 0.2338], ["N", 0.3333, 0.5, 0.2338], ["N", 0.5, 0.8333, 0.2338], ["N", 0.5, 0.3333, 0.2338], ["N", 0.6667, 0.6667, 0.2338], ["N", 0.8333, 1.0, 0.2338], ["N", 0.6667, 0.1667, 0.2338], ["N", 0.8333, 0.5, 0.2338], ["N", 0.0, 0.8333, 0.2338], ["N", 1.0, 0.3333, 0.2338], ["H", 0.3333, 1.0, 0.2554], ["H", 0.1667, 0.1667, 0.2554], ["H", 0.3333, 0.5, 0.2554], ["H", 0.5, 0.8333, 0.2554], ["H", 0.6667, 0.6667, 0.2554], ["H", 0.6667, 0.1667, 0.2554], ["H", 0.8333, 0.5, 0.2554], ["H", 0.0, 0.8333, 0.2554], ["H", 1.0, 0.3333, 0.2554], ["O", 0.899, 0.8812, 0.7052], ["B", 0.4025, 0.596, 0.9039], ["O", 0.0664, 0.8787, 0.8156], ["O", 0.497, 0.0654, 0.9627], ["O", 0.9425, 0.1572, 0.9166], ["B", 0.0095, 0.0838, 0.9181], ["B", 0.941, 0.3398, 0.732], ["O", 0.2189, 0.8868, 0.6373], ["B", 0.9807, 0.8729, 0.7942], ["O", 0.5521, 0.1493, 0.6747], ["O", 0.8448, 0.2299, 0.8628], ["B", 0.5198, 0.282, 0.8284], ["Ti", 0.747, 0.3194, 0.8625], ["B", 0.6932, 0.9313, 0.7405], ["O", 0.0259, 0.3699, 0.6677], ["O", 0.3686, 0.909, 0.8967], ["O", 0.849, 0.5064, 0.8537], ["B", 0.2864, 0.6602, 0.6622], ["B", 0.2773, 0.2118, 0.7488], ["B", 0.8857, 0.0468, 0.6449], ["O", 0.4941, 0.5689, 0.8879], ["B", 0.1224, 0.9588, 0.7486], ["B", 0.8913, 0.5529, 0.6446], ["O", 0.3983, 0.3217, 0.7587], ["O", 0.7885, 0.652, 0.9631], ["O", 0.4077, 0.813, 0.8565], ["O", 0.6093, 0.2368, 0.8363], ["O", 0.8989, 0.7414, 0.8512], ["O", 0.7131, 0.9269, 0.7125], ["O", 0.4463, 0.489, 0.7019], ["O", 0.2346, 0.0804, 0.7581], ["B", 0.8235, 0.941, 0.696], ["O", 0.8519, 0.855, 0.7999], ["O", 0.0167, 0.878, 0.7664], ["Ti", 0.7981, 0.4595, 0.7071], ["O", 0.008, 0.5334, 0.963], ["O", 0.0036, 0.2637, 0.7265], ["O", 0.7555, 0.9918, 0.8532], ["O", 0.5051, 0.0319, 0.7175], ["B", 0.6057, 0.665, 0.646], ["B", 0.3972, 0.8133, 0.8852], ["B", 0.117, 0.3402, 0.6535], ["B", 0.1452, 0.3179, 0.7226], ["O", 0.3993, 0.2163, 0.9596], ["O", 0.1261, 0.9498, 0.9735], ["O", 0.5688, 0.9138, 0.7507], ["O", 0.1467, 0.9108, 0.9249], ["B", 0.0199, 0.8812, 0.7004], ["O", 0.9029, 0.5126, 0.6727], ["O", 0.7081, 0.7982, 0.8819], ["B", 0.8664, 0.1211, 0.8575], ["B", 0.1052, 0.1815, 0.873], ["O", 0.6524, 0.7147, 0.7715], ["O", 0.4749, 0.4655, 0.9646], ["B", 0.6852, 0.8519, 0.858], ["O", 0.6601, 0.7934, 0.6334], ["O", 0.6491, 0.4767, 0.7001], ["O", 0.1537, 0.2471, 0.6646], ["O", 0.9728, 0.0058, 0.6324], ["B", 0.6491, 0.6611, 0.8919], ["O", 0.1733, 0.4115, 0.629], ["O", 0.6712, 0.3273, 0.8959], ["O", 0.3733, 0.9093, 0.6764], ["B", 0.3436, 0.5191, 0.6965], ["O", 0.2157, 0.0701, 0.6661], ["O", 0.1829, 0.3666, 0.9607], ["B", 0.5601, 0.5878, 0.7824], ["B", 0.4504, 0.3575, 0.9486], ["O", 0.4896, 0.3724, 0.9208], ["O", 0.1528, 0.6192, 0.6686], ["O", 0.407, 0.7203, 0.9026], ["O", 0.817, 0.3138, 0.7197], ["B", 0.4798, 0.3475, 0.782], ["O", 0.0133, 0.0158, 0.9422], ["O", 0.6462, 0.3193, 0.9591], ["B", 0.0098, 0.5739, 0.7485], ["O", 0.0841, 0.0853, 0.8947], ["O", 0.1389, 0.8787, 0.8621], ["O", 0.641, 0.6579, 0.6741], ["O", 0.0089, 0.4504, 0.7506], ["O", 0.4783, 0.0156, 0.6322], ["O", 0.4615, 0.2509, 0.8019], ["O", 0.885, 0.5362, 0.923], ["B", 0.2243, 0.1851, 0.6523], ["O", 0.3828, 0.7284, 0.8112], ["O", 0.2198, 0.4495, 0.7107], ["Ti", 0.406, 0.3357, 0.8812], ["B", 0.2687, 0.4952, 0.9486], ["B", 0.8235, 0.6102, 0.8612], ["B", 0.7659, 0.8405, 0.7775], ["B", 0.47, 0.935, 0.7385], ["O", 0.7921, 0.9503, 0.7606], ["O", 0.3184, 0.622, 0.9612], ["O", 0.8487, 0.1665, 0.9614], ["O", 0.3467, 0.7557, 0.6383], ["O", 0.2321, 0.2989, 0.871], ["O", 0.1975, 0.2344, 0.7299], ["O", 0.5904, 0.4827, 0.7848], ["B", 0.0311, 0.4951, 0.6618], ["B", 0.3576, 0.8931, 0.6468], ["O", 0.9312, 0.3534, 0.9273], ["O", 0.3048, 0.2356, 0.6291], ["O", 0.4895, 0.3587, 0.8471], ["O", 0.83, 0.6173, 0.6337], ["O", 0.6314, 0.2705, 0.6316], ["B", 0.0973, 0.9562, 0.9455], ["B", 0.5588, 0.152, 0.6459], ["O", 0.3071, 0.6501, 0.7651], ["O", 0.5185, 0.5401, 0.6332], ["O", 0.6829, 0.6517, 0.9221], ["O", 0.713, 0.5772, 0.8803], ["B", 0.5784, 0.5434, 0.691], ["B", 0.3771, 0.649, 0.7886], ["B", 0.5197, 0.1933, 0.9583], ["O", 0.0501, 0.8368, 0.6748], ["O", 0.1154, 0.6917, 0.7599], ["B", 0.9088, 0.2268, 0.9369], ["O", 0.5839, 0.7703, 0.8382], ["O", 0.3671, 0.6199, 0.6762], ["O", 0.1183, 0.9206, 0.7209], ["B", 0.0342, 0.8317, 0.8428], ["O", 0.8495, 0.0194, 0.6728], ["O", 0.8395, 0.1268, 0.6315], ["B", 0.9443, 0.472, 0.9389], ["B", 0.2552, 0.736, 0.7586], ["B", 0.4749, 0.0277, 0.6898], ["O", 0.3571, 0.1564, 0.8866], ["Ti", 0.2471, 0.9701, 0.892], ["B", 0.7171, 0.708, 0.9497], ["O", 0.3081, 0.49, 0.9205], ["B", 0.4602, 0.7682, 0.8355], ["Ti", 0.7052, 0.4747, 0.9187], ["O", 0.682, 0.7993, 0.9601], ["O", 0.9788, 0.5109, 0.6316], ["B", 0.1588, 0.9327, 0.6596], ["O", 0.0016, 0.1498, 0.8541], ["O", 0.3353, 0.8666, 0.7479], ["O", 0.4302, 0.5609, 0.7901], ["O", 0.9077, 0.5831, 0.7331]]}, "definitions": "The barrier for holes is the channel's valence edge less the insulator's, and that for electrons is the insulator's conduction edge less the channel's. By our own rule, the glass's valence edge passes over one filled level for every 20 anions, which in oxides usually puts it 0.2 to 0.7 eV under the highest, and with nitrogen can put it further. Its conduction edge passes over up to as many empty levels that are spread over fewer than ten atoms.", "notes_on_the_results": {"known_limit": "Against 12 measured cases on GaN and SiC, ten of this method's conduction edges were within about 0.8 eV, as often high as low. MgO's was about 3 eV too low, and that of an oxide of Al and Ti 1.5 eV too high. So a change in the barrier for electrons between insulators was no better than predicting none. "}, "run_times": ["r²SCAN and HSE06 on the channel's crystal (4 atoms): 11 s on 16 vCPUs (Intel Xeon).", "melt, quench and vibrations of the glass with PET-MAD, 6 runs (130 atoms): 2,050 to 2,421 s each on 4 vCPUs (Intel Xeon).", "r²SCAN relaxation of the glass in the DFT code, 6 runs (130 atoms): 234 to 874 s each on 16 vCPUs (AMD EPYC).", "levels of the glass in the DFT code, once with HSE06 and twice with dielectric-dependent PBE0, 6 runs (130 atoms): 256 to 439 s each on 16 vCPUs (AMD EPYC).", "melt and quench of the insulator on the channel with PET-MAD, 10 runs (307 atoms): 1,335 to 2,073 s each on 16 vCPUs (AMD EPYC, Intel Xeon).", "r²SCAN relaxation of the stack in the DFT code, 10 runs (397 atoms): 421 to 1,012 s each on 16 vCPUs (AMD EPYC, Intel Xeon)."]}